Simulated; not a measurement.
{"formula": "SrPbGa4O8", "space_group": "Imm2", "property": "relaxed structure and formation energy", "method": {"name": "r²SCAN", "program": "dft", "known_error": "On oxides and halides in our tests, it missed measured formation enthalpies by 0.07 eV per atom and volumes by 1% on average. Its competing phases and elements may have used any of our builds. Put on one zero, their energies agreed within 0.13 meV per atom in nine of ten, but about one magnetic run in fifty ended in another state."}, "notes": ["A learned potential took the relaxation's first steps, and DFT finished it. No distortion of lower symmetry was looked for, except any that an order of spins or orbitals brings, so the crystal may be unstable against one.", "The values with spin–orbit coupling rest on a further run, with no atom moved. All the others leave it out. In our tests on four compounds of Pb, formation energies lay 0.12 eV per atom below measured enthalpies on average without the coupling, and 0.03 below with it.", "The hull is built from a list of measured and predicted phases of these elements, in the same method. Most of those were relaxed by a learned potential and then loosely by DFT, which in a few left the potential's cell as it was.", "Without spin–orbit coupling, which lowers free atoms of Tl, Pb, Bi and Po, the cohesive energy is too high.", "A label such as O1 counts that element's sites, in the structure's order.", "The formation energy is relative to fcc Sr (ferromagnetic in r²SCAN, unlike the real metal; the moments lower that metal by about 8 meV per Sr atom), fcc Pb, α-Ga and O₂ molecules.", "Our list of phases has no other structure of this formula, so none was compared.", "The gap in r²SCAN is typically 20 to 30% too narrow, by our tests.", "With spin–orbit coupling a gap in r²SCAN is usually too narrow, so it needn't be nearer the real one than the gap without."], "values": {"formation_energy_eV_per_atom": -2.126, "energy_above_hull_meV_per_atom": 29, "cohesive_energy_eV_per_atom": 4.89, "band_gap_eV": 3.91, "gap_is_direct": true, "least_direct_gap_eV": 3.91, "density_g_per_cm3": 5.79, "volume_Å3_per_atom": 14.37, "magnetic_order": "none", "formation_energy_with_spin_orbit_eV_per_atom": -2.102, "band_gap_with_spin_orbit_eV": 3.53, "least_direct_gap_with_spin_orbit_eV": 3.56, "dimensions_of_bonding": 3, "is_polar": true, "nearest_neighbours_Å": {"Ga–O": 1.83, "Pb–O": 2.43, "Sr–O": 2.5}, "neighbours": {"Sr": "8 O (2 at 2.50, 4 at 2.52 and 2 at 3.10 Å) [2 more O at 3.63 Å]", "Pb": "6 O (2 at 2.43 and 4 at 2.97 Å, the nearest two 84° apart) [2 more O at 3.14 Å]", "Ga": "4 O (2 at 1.83, 1 at 1.84 and 1 at 1.87 Å) [GaO₄ tetrahedron, angles 101 to 115°]", "O1": "2 Ga at 1.87 Å (112° apart), 1 Pb at 2.43 Å and 1 Sr at 3.10 Å", "O2": "2 Ga at 1.83 Å (145° apart) and 1 Sr at 2.50 Å", "O3": "2 Ga at 1.83 and 1.84 Å (116° apart), 1 Sr at 2.52 Å and 1 Pb at 2.97 Å"}, "shortest_distances_of_other_pairs_Å": {"Ga–Ga": 3.1, "Sr–Ga": 3.42, "Pb–Ga": 3.55}, "lowest_mixture_of_other_formulas": [{"formula": "SrGa12O19", "space_group": "P6_3mc", "share_of_atoms": 0.457, "formation_energy_eV_per_atom": -2.172, "structure_is_from": "the Materials Project"}, {"formula": "SrGa2O4", "space_group": "P2_1/c", "share_of_atoms": 0.4, "formation_energy_eV_per_atom": -2.46, "structure_is_from": "the Materials Project"}, {"formula": "PbO", "space_group": "P4/nmm", "share_of_atoms": 0.143, "formation_energy_eV_per_atom": -1.248, "structure_is_from": "the Materials Project"}], "energy_above_that_mixture_meV_per_atom": 29}, "structure": {"cell": {"a": 8.288, "b": 9.277, "c": 5.232}, "sites": [["Sr", "2a", 0, 0, 0], ["Pb", "2b", 0, 0.5, 0.5016], ["Ga", "8e", 0.2106, 0.167, 0.522], ["O", "4c", 0.3045, 0, 0.6549], ["O", "4d", 0, 0.1689, 0.6268], ["O", "8e", 0.2145, 0.1672, 0.1712]], "relaxed_in": "r²SCAN", "before_relaxation": {"source": "a calculated one, made by putting other elements into a structure from the Materials Project or the Crystallography Open Database and relaxing it with the learned potential PET-OMat", "space_group": "Imm2", "cell": {"a": 8.411, "b": 9.4, "c": 5.306}, "sites": [["Sr", "2a", 0, 0, 0], ["Pb", "2b", 0, 0.5, 0.4956], ["Ga", "8e", 0.2094, 0.1678, 0.5234], ["O", "4c", 0.3022, 0, 0.6561], ["O", "4d", 0, 0.1708, 0.6327], ["O", "8e", 0.2135, 0.1671, 0.1727]]}}, "notes_on_the_results": {"notes": ["Through its 8 O, Sr shares faces with 2 Pb, edges with 4 Ga, and corners with 8 Ga. Through its 6 O, Pb shares faces with 2 Sr, and corners with 12 Ga. Through its 4 O, Ga shares an edge with 1 Sr, and corners with 2 Sr, 3 Pb and 4 Ga (Ga–O–Ga 112 to 145°).", "No moments survive from a start with parallel spins.", "The band gap is direct, at the zone-boundary point k = (0.5, 0.5, 0). Here k is in the reciprocal axes of the conventional cell."]}, "run_times": {"relaxation_and_ground_state": ["The learned potential PET-MAD, first guess at the structure, which DFT may not use (14 atoms): 11 s on 4 vCPUs (Intel Xeon).", "r²SCAN single point, 3 runs (14 atoms): from 15 s (32 k-points) to 37 s (180 k-points) on 4 vCPUs (Intel Xeon), summing to 80 s.", "r²SCAN relaxation (14 atoms, 45 k-points, 5 steps): 27 s on 4 vCPUs (Intel Xeon).", "r²SCAN single point with band energies, 2 runs (14 atoms, 45 k-points): 28 s (bands at 31 k-points) and 48 s (bands at 72 k-points) on 4 vCPUs (Intel Xeon).", "r²SCAN+SOC single point with band energies, 2 runs (14 atoms, 32 k-points): 8 s (bands at 10 k-points) and 19 s (with a search for the band edges over many further k-points) on 16 vCPUs.", "Together these used 20 vCPU-minutes."]}}